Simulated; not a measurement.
{"material": "amorphous SiO₂/largely crystalline HfO₂ with an oxide layer of 50% Mo and 50% Pr", "family": "dipole layers between amorphous silica and largely crystalline hafnia", "design": {"dopant": "Pr", "codopant": "Mo", "share": 50}, "added_cations_1e14_per_cm2": {"Mo": 3.63, "Pr": 3.63}, "method": "Learned potentials made this structure. NEP89 quenched the two films, and PET-MAD relaxed them, and then, with every mass set to 25 u, melted the middle of the stack at 5000 K, held it at 3200 K for 4.5 ps, cooled it to 1400 K in 9 ps and then to 100 K, and relaxed it. r²SCAN in our DFT code at 500 eV (PAW, Γ point, dipole correction) then relaxed it for up to 12 steps, towards 0.12 eV/Å. Atoms tagged 0 stayed where the potentials put them, and those tagged 2 moved as one body. The undoped stacks' and crystalline oxides' values were calculated beforehand in our DFT code, with the same PAW files. A threshold shift is the vacuum step of a blank, which is the same stack with a layer of HfO₂, less this stack's. The learned potential is poor for open 4f shells, so it melted La in place of Pr, and only the DFT relaxation tells the two apart. There Pr is trivalent, with its 4f electrons held in the core, so their levels are left out of the gap.", "check_against_measurements": "This method missed its check: for six elements, differences between mean shifts were 0.32 V off, where 0.25 was allowed and predicting no change gives 0.44. That supports a large change's direction, and not its size. The other quantities are unchecked. No measured shift was compared for Mo. No measured shift was compared for Pr.", "limits": "There is no silicon channel, gate metal or fixed charge, and the layer was put at the interface by hand. The potentials have no explicit long-range electrostatics. PET-MAD's energies favour large dipoles more than r²SCAN's do, so it probably exaggerates differences between layers. The slab's free faces can set its gap. The melt's height is fixed by an assumed volume for each oxide, which the added thickness mostly repeats.", "note": "This is one small glass. Its step scatters from glass to glass by 0.6 to 1.2 V, depending on the layer, so only the mean of many is a prediction. A state's shares are as our DFT code divides it among the atoms, and another division would give other shares.", "caution": "Some of these results are doubtful; see the notes after them.", "zero_of_the_shifts": "The blank only adds HfO₂ to HfO₂, which should shift nothing, yet its vacuum step lies 0.26 ± 0.05 V from that of the stack with no layer, for an unknown cause. So the zero of these shifts is unsure by about that much, and those from the blank were mostly more negative than the measured ones.", "threshold_shift_of_all_cells_V": {"mean": -0.447, "standard_error": 0.077, "cells": 127, "mean_from_the_stack_with_no_layer": -0.185}, "r2SCAN": {"vacuum_step_hafnia_less_silica_eV": -1.327, "slab_gap_eV": 2.366, "highest_filled_state_shares": {"O": 0.94, "Si": 0.03, "Hf": 0.0, "Pr": 0.02, "Mo": 0.0}, "lowest_empty_state_shares": {"O": 0.38, "Si": 0.0, "Hf": 0.04, "Pr": 0.01, "Mo": 0.57}, "threshold_shift_V": -0.676, "largest_force_left_eV_per_angstrom": 0.611, "dopants": {"Mo": {"effective_coordination_number": 4.25, "oxygen_bond_angstrom": 1.807, "share_of_its_oxygens_on_Si": 0.05, "share_of_its_oxygens_on_Hf": 0.63}, "Pr": {"effective_coordination_number": 6.26, "oxygen_bond_angstrom": 2.462, "share_of_its_oxygens_on_Si": 0.22, "share_of_its_oxygens_on_Hf": 0.65}}, "Si_O_Si_bridges": 44, "oxygens_on_one_Si": 8, "O_O_bonds": 0}, "structure_from_the_learned_potentials": {"cell_angstrom": [10.5, 10.5, 31.0], "elements": "O O Si O Si Si Si O O O O Si O O O O O O O Si O Si O Si O Si Si O O Si O Si O O O O O Si O O Si O Si Si O O Si O O O O Si Si O O O Si O Si O O O O O O O O Si O Si Si O Hf O O Hf O Hf O O Hf O Hf O O O O O Hf Hf O O Hf O O O O Hf O O Hf O O O O O O O Hf Hf O O O O Hf O Hf O Hf Hf O O Hf Hf Hf O O Hf O O Hf O Hf O O O O Hf O Hf O O O O O Pr O Mo O Pr O O O O O O O O Pr Mo Pr O O Mo O O O Mo O O", "tags": "01110001101101101001010101101101101111000100010111111011000110001001110122111111122221211221121121211211112212212122222112221121222221112211212111111111111111111111111111", "positions_angstrom": [[1.367, 3.552, 9.368], [0.974, 5.605, 11.157], [6.905, 4.791, 9.952], [4.659, 4.625, 13.292], [2.68, 0.043, 7.573], [1.785, 3.06, 7.872], [7.221, 2.867, 6.257], [4.7, 9.946, 13.051], [8.922, 9.649, 11.325], [1.906, 1.447, 7.805], [6.483, 8.867, 11.557], [5.03, 8.613, 12.176], [5.672, 4.278, 8.96], [1.017, 4.52, 16.21], [5.16, 7.251, 13.063], [3.459, 10.0, 8.919], [3.658, 2.047, 12.882], [0.466, 3.497, 6.947], [2.461, 7.602, 8.899], [3.639, 0.428, 16.393], [6.526, 1.433, 5.856], [0.685, 4.513, 14.608], [8.234, 2.994, 7.609], [7.421, 9.994, 10.895], [9.153, 5.465, 6.879], [5.779, 5.736, 12.788], [0.174, 1.677, 12.391], [6.089, 9.77, 7.09], [6.909, 0.981, 11.301], [3.816, 0.64, 13.663], [8.081, 5.749, 9.198], [0.003, 9.385, 11.203], [0.747, 3.006, 11.736], [5.876, 3.805, 6.47], [1.966, 0.736, 16.264], [0.301, 8.017, 12.018], [6.189, 5.604, 11.202], [1.525, 4.106, 10.861], [10.291, 7.312, 8.192], [7.688, 7.738, 7.668], [4.943, 3.433, 7.781], [0.668, 1.734, 13.955], [8.811, 6.591, 8.0], [9.366, 3.856, 6.727], [3.839, 0.305, 6.426], [3.881, 8.462, 11.047], [5.399, 0.698, 6.822], [3.058, 4.057, 11.382], [7.478, 2.542, 16.178], [7.058, 2.875, 13.249], [0.64, 8.39, 19.58], [1.091, 6.644, 12.443], [7.633, 2.339, 11.836], [5.242, 8.067, 8.88], [7.603, 3.493, 10.678], [2.144, 4.001, 13.952], [3.756, 8.474, 9.451], [8.5, 3.417, 5.338], [6.584, 8.789, 8.257], [4.13, 3.713, 17.254], [2.536, 7.035, 12.973], [1.533, 9.385, 7.277], [3.312, 3.668, 7.57], [7.314, 9.8, 9.306], [3.855, 9.342, 16.302], [0.505, 9.265, 9.67], [5.182, 1.82, 8.012], [1.168, 0.482, 14.825], [9.105, 1.802, 12.202], [3.382, 3.68, 12.931], [1.046, 8.33, 8.456], [0.684, 0.252, 11.795], [8.522, 9.723, 24.128], [5.024, 0.659, 25.655], [5.262, 4.541, 22.003], [3.42, 5.332, 21.266], [3.286, 3.292, 20.687], [7.737, 3.984, 14.726], [10.318, 3.327, 20.152], [8.618, 4.295, 22.04], [10.042, 2.044, 21.625], [10.269, 5.591, 23.847], [1.518, 4.472, 24.132], [3.272, 0.335, 23.844], [3.27, 5.583, 23.837], [0.681, 5.555, 19.239], [10.272, 0.34, 23.836], [6.86, 5.114, 16.731], [3.304, 1.667, 21.83], [6.772, 7.059, 25.229], [1.52, 0.657, 25.656], [7.638, 0.252, 17.62], [10.235, 8.885, 21.443], [1.517, 3.099, 25.606], [5.465, 1.805, 20.905], [2.061, 2.538, 18.517], [5.017, 3.101, 25.61], [4.107, 2.63, 18.876], [3.27, 3.057, 23.65], [8.93, 7.039, 17.813], [6.703, 0.184, 21.324], [8.519, 5.911, 25.662], [4.982, 9.852, 22.085], [4.256, 0.864, 17.816], [1.427, 1.701, 22.114], [1.567, 9.402, 22.085], [10.27, 8.314, 23.649], [6.771, 8.312, 23.646], [4.942, 5.394, 17.819], [10.272, 7.061, 25.234], [5.021, 5.91, 25.651], [10.191, 0.298, 20.558], [10.272, 3.064, 23.648], [3.113, 0.27, 20.437], [3.272, 7.056, 25.225], [3.271, 8.308, 23.641], [10.272, 1.807, 25.23], [6.773, 0.34, 23.838], [6.772, 1.805, 25.234], [3.369, 8.726, 21.336], [10.072, 1.889, 17.691], [8.522, 0.658, 25.656], [1.521, 9.722, 24.128], [3.271, 1.806, 25.234], [10.246, 5.22, 21.121], [1.485, 4.729, 22.04], [8.52, 8.353, 25.602], [6.788, 3.464, 21.023], [5.02, 8.351, 25.599], [8.523, 3.099, 25.604], [5.02, 4.468, 24.131], [6.772, 5.587, 23.84], [8.521, 4.474, 24.134], [4.631, 7.09, 21.437], [3.378, 5.727, 19.23], [9.093, 4.252, 17.657], [1.523, 8.351, 25.6], [5.022, 9.722, 24.128], [6.36, 6.728, 18.733], [0.606, 3.815, 18.068], [1.523, 5.91, 25.658], [1.896, 7.132, 17.35], [6.766, 3.061, 23.653], [3.3, 8.417, 19.249], [9.43, 7.058, 21.226], [1.279, 0.31, 18.843], [10.105, 9.533, 17.626], [1.917, 7.181, 19.071], [4.369, 1.115, 15.122], [6.903, 7.236, 21.228], [7.994, 1.756, 21.573], [0.072, 7.529, 15.652], [10.312, 10.125, 14.996], [7.035, 5.569, 13.779], [6.568, 9.324, 19.912], [5.575, 4.04, 19.384], [2.121, 6.988, 21.11], [7.568, 2.495, 19.14], [2.94, 7.445, 15.146], [8.236, 1.872, 17.656], [5.879, 8.81, 17.628], [8.359, 9.515, 22.022], [0.418, 5.88, 13.738], [9.555, 8.814, 16.145], [4.626, 6.854, 16.549], [2.395, 10.317, 13.961], [9.666, 3.879, 14.515], [7.992, 5.638, 18.117], [7.798, 8.59, 15.972], [7.991, 5.195, 19.915]]}, "structure_after_r2SCAN": {"cell_angstrom": [10.5, 10.5, 31.0], "elements": "O O Si O Si Si Si O O O O Si O O O O O O O Si O Si O Si O Si Si O O Si O Si O O O O O Si O O Si O Si Si O O Si O O O O Si Si O O O Si O Si O O O O O O O O Si O Si Si O Hf O O Hf O Hf O O Hf O Hf O O O O O Hf Hf O O Hf O O O O Hf O O Hf O O O O O O O Hf Hf O O O O Hf O Hf O Hf Hf O O Hf Hf Hf O O Hf O O Hf O Hf O O O O Hf O Hf O O O O O Pr O Mo O Pr O O O O O O O O Pr Mo Pr O O Mo O O O Mo O O", "tags": "01110001101101101001010101101101101111000100010111111011000110001001110122111111122221211221121121211211112212212122222112221121222221112211212111111111111111111111111111", "positions_angstrom": [[1.367, 3.552, 9.368], [0.853, 5.366, 11.283], [6.91, 4.794, 9.937], [4.705, 4.736, 13.296], [2.68, 0.043, 7.573], [1.785, 3.06, 7.872], [7.221, 2.867, 6.257], [4.929, 10.014, 12.968], [8.942, 9.606, 11.33], [1.906, 1.447, 7.805], [6.576, 8.782, 11.512], [5.119, 8.642, 12.14], [5.672, 4.278, 8.96], [1.176, 4.3, 16.148], [5.23, 7.295, 13.076], [3.459, 10.0, 8.919], [3.964, 2.121, 12.801], [0.466, 3.497, 6.947], [2.461, 7.602, 8.899], [3.738, 0.085, 16.185], [6.526, 1.433, 5.856], [0.856, 4.488, 14.574], [8.234, 2.994, 7.609], [7.457, 9.973, 10.889], [9.153, 5.465, 6.879], [5.875, 5.782, 12.764], [0.202, 1.531, 12.428], [6.089, 9.77, 7.09], [6.957, 0.956, 11.318], [3.996, 0.688, 13.54], [8.081, 5.749, 9.198], [0.004, 9.284, 11.203], [1.07, 2.712, 11.786], [5.876, 3.805, 6.47], [2.046, 0.25, 16.09], [0.267, 7.861, 11.938], [6.212, 5.633, 11.174], [1.587, 3.962, 10.9], [10.291, 7.312, 8.192], [7.688, 7.738, 7.668], [4.943, 3.433, 7.781], [0.476, 1.41, 14.059], [8.811, 6.591, 8.0], [9.366, 3.856, 6.727], [3.839, 0.305, 6.426], [3.95, 8.552, 11.034], [5.399, 0.698, 6.822], [3.153, 4.082, 11.32], [7.766, 2.342, 15.912], [7.165, 2.907, 13.212], [0.846, 8.098, 19.329], [1.173, 6.57, 12.366], [7.68, 2.342, 11.794], [5.242, 8.067, 8.88], [7.593, 3.483, 10.631], [2.248, 3.9, 13.863], [3.756, 8.474, 9.451], [8.5, 3.417, 5.338], [6.584, 8.789, 8.257], [4.334, 3.306, 16.979], [2.676, 6.979, 12.6], [1.533, 9.385, 7.277], [3.312, 3.668, 7.57], [7.314, 9.8, 9.306], [4.075, 9.044, 15.908], [0.505, 9.265, 9.67], [5.182, 1.82, 8.012], [1.275, 0.106, 14.616], [9.2, 1.875, 12.032], [3.523, 3.697, 12.858], [1.046, 8.33, 8.456], [0.694, 0.102, 11.846], [8.71, 9.327, 23.884], [5.212, 0.263, 25.411], [5.391, 4.13, 21.784], [3.615, 4.971, 20.936], [3.411, 2.912, 20.41], [7.912, 4.021, 14.673], [10.52, 3.038, 19.929], [8.902, 3.863, 21.802], [10.176, 1.747, 21.391], [10.458, 5.195, 23.602], [1.706, 4.076, 23.888], [3.46, -0.061, 23.599], [3.459, 5.187, 23.593], [0.831, 5.292, 19.012], [10.46, -0.056, 23.591], [7.044, 4.869, 16.551], [3.425, 1.319, 21.583], [6.96, 6.663, 24.984], [1.708, 0.261, 25.412], [7.663, 0.035, 17.4], [10.414, 8.555, 21.176], [1.706, 2.704, 25.362], [5.606, 1.427, 20.668], [2.209, 2.185, 18.242], [5.205, 2.705, 25.366], [4.233, 2.25, 18.609], [3.458, 2.661, 23.406], [8.875, 6.844, 18.096], [6.859, -0.167, 21.077], [8.707, 5.515, 25.418], [5.192, 9.404, 21.832], [4.324, 0.399, 17.653], [1.558, 1.343, 21.881], [1.735, 9.011, 21.846], [10.459, 7.918, 23.405], [6.959, 7.916, 23.401], [5.079, 5.027, 17.554], [10.46, 6.665, 24.99], [5.209, 5.514, 25.407], [10.34, -0.021, 20.324], [10.46, 2.668, 23.404], [3.236, -0.119, 20.22], [3.46, 6.66, 24.98], [3.459, 7.913, 23.397], [10.461, 1.412, 24.986], [6.961, -0.056, 23.594], [6.96, 1.41, 24.989], [3.532, 8.335, 21.064], [10.191, 1.583, 17.528], [8.711, 0.262, 25.412], [1.709, 9.327, 23.883], [3.46, 1.41, 24.99], [10.495, 4.918, 20.943], [1.714, 4.383, 21.802], [8.709, 7.957, 25.357], [6.909, 3.112, 20.807], [5.209, 7.955, 25.355], [8.711, 2.703, 25.359], [5.209, 4.072, 23.887], [6.96, 5.191, 23.596], [8.71, 4.079, 23.889], [4.799, 6.688, 21.148], [3.447, 5.368, 18.88], [9.247, 4.049, 17.557], [1.712, 7.955, 25.356], [5.211, 9.326, 23.883], [6.363, 6.378, 18.562], [0.736, 3.488, 17.93], [1.712, 5.514, 25.413], [2.014, 6.999, 16.993], [6.954, 2.665, 23.408], [3.524, 8.034, 18.957], [9.616, 6.71, 21.005], [1.374, -0.033, 18.584], [10.19, 9.215, 17.306], [2.078, 6.861, 18.726], [4.418, 1.024, 15.069], [7.084, 6.991, 20.978], [8.145, 1.395, 21.302], [-0.468, 6.812, 15.812], [10.744, 9.341, 14.651], [7.149, 5.59, 13.716], [6.741, 8.999, 19.65], [5.622, 3.721, 19.19], [2.297, 6.63, 20.808], [7.656, 2.281, 18.888], [3.275, 7.128, 14.818], [8.354, 1.608, 17.428], [5.936, 8.471, 17.438], [8.514, 9.14, 21.766], [0.812, 5.998, 13.901], [9.551, 8.424, 15.892], [4.823, 6.497, 16.298], [2.566, 10.388, 13.645], [9.841, 3.947, 14.297], [8.073, 5.348, 18.096], [7.77, 8.478, 15.786], [7.926, 4.86, 19.862]]}, "notes_on_the_results": {"known_limit": "Where our DFT code holds a lanthanide's 4f shell in the core, it uses pslibrary's PAW files with an added f projector. That projector was set by agreement with VASP, so a repeat in VASP isn't wholly independent. "}, "run_times": ["melt and quench of 2 cells with the learned potential PET-MAD, 64 runs (170 atoms): 4,188 to 8,327 s each on 4 vCPUs (AMD EPYC).", "r²SCAN relaxation in our DFT code, 128 runs (170 atoms): 178 to 1,289 s each on 16 vCPUs (AMD EPYC, Intel Xeon).", "HSE06 single point in our DFT code, 4 runs (170 atoms): 519 to 1,327 s each on 16 vCPUs (AMD EPYC, Intel Xeon)."]}